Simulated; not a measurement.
{"formula": "C7H5Cl2NO2", "space_group": "P2_12_12_1", "property": "relaxed structure and formation energy", "method": {"name": "r²SCAN+rVV10", "program": "dft", "known_error": "On molecular and organic crystals with hydrogen in our tests, none with a Hubbard U, it put 14 formation energies 0.1 eV per atom below their measured enthalpies, and made volumes 5% too small, on average. Its competing phases and elements may have used any of our builds. Put on one zero, their energies agreed within 0.13 meV per atom in nine of ten, but about one magnetic run in fifty ended in another state."}, "notes": ["The hull is built from a list of measured and predicted phases of these elements, in the same method. Most of those were relaxed by a learned potential and then loosely by DFT, which in a few left the potential's cell as it was.", "The formation energy leaves out zero-point energy, which matters with so much hydrogen, and in our tests those of compounds rich in N–H bonds lay 0.06 to 0.19 eV per atom below their measured enthalpies.", "The cohesive energy is relative to free atoms, and not to free molecules.", "An organic compound can lie far above the hull and still keep, since its bonds change only over high barriers.", "The groups are judged by their atoms' distances, and leave out bonds to metals.", "A label such as C1 counts that element's sites, in the structure's order.", "The formation energy is relative to graphite, H₂ molecules, O₂ molecules, N₂ molecules and Cl₂ molecules.", "Our list of phases has no other structure of this formula, so none was compared.", "In a crystal of molecules, the gap in r²SCAN+rVV10 was typically 35 to 45% narrower than by G₀W₀ in our tests."], "structure": {"cell": {"a": 5.012, "b": 6.119, "c": 25.649}, "sites": [["C", "4a", -0.0109, 0.0547, 0.3743], ["C", "4a", 0.0386, 0.8953, 0.4113], ["C", "4a", 0.1176, 0.2589, 0.8578], ["C", "4a", 0.1396, 0.0545, 0.3289], ["C", "4a", 0.1633, 0.1006, 0.8201], ["C", "4a", 0.2159, 0.4235, 0.9465], ["C", "4a", 0.265, 0.2637, 0.9041], ["H", "4a", 0.0751, 0.3979, 0.0529], ["H", "4a", 0.1261, 0.0359, 0.043], ["H", "4a", 0.0498, 0.1009, 0.7842], ["H", "4a", 0.0332, 0.2318, 0.5107], ["H", "4a", 0.1647, 0.6757, 0.1191], ["O", "4a", 0.011, 0.9697, 0.537], ["O", "4a", 0.0841, 0.3874, 0.5148], ["N", "4a", 0.0633, 0.4896, 0.467], ["Cl", "4a", 0.0778, 0.2492, 0.2815], ["Cl", "4a", 0.1196, 0.9551, 0.6562]], "relaxed_in": "r²SCAN+rVV10", "before_relaxation": {"source": "a measured one from the Crystallography Open Database", "space_group": "P2_12_12_1", "cell": {"a": 4.989, "b": 6.301, "c": 26.79}, "sites": [["C", "4a", 0.0244, 0.0278, 0.3743], ["C", "4a", 0.0825, 0.8825, 0.4116], ["C", "4a", 0.1033, 0.289, 0.8585], ["C", "4a", 0.1544, 0.0096, 0.3294], ["C", "4a", 0.1593, 0.1472, 0.821], ["C", "4a", 0.1768, 0.4288, 0.9466], ["C", "4a", 0.2326, 0.278, 0.9048], ["H", "4a", 0.0056, 0.3934, 0.0579], ["H", "4a", 0.054, 0.026, 0.0409], ["H", "4a", 0.0725, 0.157, 0.7903], ["H", "4a", 0.0797, 0.2631, 0.5099], ["H", "4a", 0.0999, 0.6354, 0.1203], ["O", "4a", 0.0503, 0.9707, 0.5385], ["O", "4a", 0.1347, 0.3852, 0.5126], ["N", "4a", 0.1057, 0.4893, 0.4673], ["Cl", "4a", 0.0816, 0.188, 0.2819], ["Cl", "4a", 0.1256, 0.9881, 0.6541]]}}, "values": {"formation_energy_eV_per_atom": -0.221, "energy_above_hull_meV_per_atom": 348, "cohesive_energy_eV_per_atom": 4.85, "band_gap_eV": 3.87, "gap_is_direct": false, "least_direct_gap_eV": 3.9, "density_g_per_cm3": 1.74, "volume_Å3_per_atom": 11.57, "magnetic_order": "none", "covalent_groups_of_non_metals_per_formula_unit": {"C7H5Cl2NO2": 1}, "dimensions_of_bonding": 0, "is_polar": false, "nearest_neighbours_Å": {"H–O": 0.99, "H–N": 1.02, "C–H": 1.08, "C–O": 1.25, "C–C": 1.38, "C–Cl": 1.73}, "neighbours": {"C1, C2 and C5": "1 H at 1.08 Å and 2 C at 1.38 to 1.40 Å (C–C–C 118 to 122°)", "C3 and C4": "2 C at 1.39 to 1.40 Å (121 to 122° apart) and 1 Cl at 1.73 Å", "C6": "1 O at 1.25 Å, 1 N at 1.34 Å and 1 C at 1.48 Å", "C7": "3 C (2 at 1.40 and 1 at 1.48 Å)", "H1, H3 and H5": "1 C at 1.08 Å", "H2": "1 N at 1.02 Å, facing 1 O at 1.83 Å (N–H···O 154°)", "H4": "1 O at 0.99 Å, facing 1 O at 1.74 Å (O–H···O 149°)", "O1": "1 C at 1.25 Å", "O2": "1 H at 0.99 Å and 1 N at 1.38 Å", "N": "1 H at 1.02 Å, 1 C at 1.34 Å and 1 O at 1.38 Å (C–N–O 118°)", "Cl1 and Cl2": "1 C at 1.73 Å"}, "lowest_mixture_of_other_formulas": [{"formula": "C", "share_of_atoms": 0.353}, {"formula": "NH4(HCl)3Cl", "space_group": "R3c", "share_of_atoms": 0.235, "formation_energy_eV_per_atom": -0.674, "structure_is_by_analogy": true}, {"formula": "NH4Cl", "space_group": "P-43m", "share_of_atoms": 0.235, "formation_energy_eV_per_atom": -0.706, "structure_is_from": "the Materials Project"}, {"formula": "CO2", "space_group": "Pa-3", "share_of_atoms": 0.176, "formation_energy_eV_per_atom": -1.384, "structure_is_from": "the Materials Project"}], "energy_above_that_mixture_meV_per_atom": 348}, "measured": ["Measured at 292 K: a = 4.989 Å, b = 6.301 Å and c = 26.790 Å (Shang et al., Acta Crystallographica E, 2005; COD 2206052). The relaxed volume is 6.6% smaller. In the measured cell, the relaxed fractional coordinates put the farthest atom 0.41 Å from its measured place."], "notes_on_the_results": {"notes": ["DFT reaches this structure both by itself and after a learned potential has taken the relaxation's first steps. No distortion of lower symmetry was looked for, except any that an order of spins or orbitals brings, so the crystal may be unstable against one.", "Its volume ends 7% smaller than in the measured structure from which it began. The calculation leaves out thermal and zero-point expansion.", "The strongest bonds, judged by their lengths, form separate C₇H₅O₂NCl₂ groups, and the shortest contact between those is H–O at 1.74 Å. Between atoms other than H it is O–O at 2.64 Å.", "No moments survive from a start with parallel spins.", "The band gap is indirect, from a point near k = (0.38, 0.17, 0) to the zone-boundary point k = (0, 0.5, 0). The least direct gap lies at a point near k = (0.42, 0.33, 0). Here k is in the reciprocal axes of the conventional cell."]}, "run_times": {"relaxation_and_ground_state": ["The learned potential PET-MAD, first guess at the structure, which DFT may not use (68 atoms): 17 s on 4 vCPUs (Intel Xeon).", "r²SCAN+rVV10 single point, 2 runs (68 atoms, 18 k-points, spin-polarised): 40 to 42 s each on 16 vCPUs (Intel Xeon).", "r²SCAN+rVV10 relaxation, 3 runs (68 atoms): from 43 s (12 k-points, 11 steps) to 1.8 min (18 k-points, 13 steps) on 16 vCPUs (Intel Xeon), summing to 3.5 min.", "r²SCAN+rVV10 single point with band energies, 2 runs (68 atoms, 18 k-points): 52 s (bands at 30 k-points) and 53 s (bands at 42 k-points) on 16 vCPUs (Intel Xeon).", "Together these used 1.8 vCPU-hours."]}}